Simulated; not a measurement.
{"formula": "Na3U2TaN6", "space_group": "C2/m", "property": "magnetic ground state among collinear orders", "method": {"name": "r²SCAN", "program": "dft", "known_error": "On compounds of Ce, Yb and the actinides in our tests, it told rightly whether a magnet has a net moment or is an antiferromagnet in 29 of 41, and gave moments to 30 of 43 that have no magnetic order. Its competing phases and elements may have used any of our builds. Put on one zero, their energies agreed within 0.13 meV per atom in nine of ten, but about one magnetic run in fifty ended in another state."}, "notes": ["The moments are spins alone, and a site's is that within a sphere whose radius is about 0.4 of its atom's shortest bond.", "The values with spin–orbit coupling rest on a further run, with no atom moved and the spins started along c. All the others leave it out. A small change in an actinide's spin doesn't show that the coupling matters little.", "A partly filled 5f shell has several states in r²SCAN, and a calculation can end in one that is up to 0.1 eV per atom above the lowest, with another gap and another ranking of the magnetic orders. In our tests against measurement, r²SCAN bound U₂N₃ too strongly, by 0.12 to 0.15 eV per atom, though it had UN's formation energy right.", "The moments on uranium are the spins alone, without the orbital moment, which opposes the spin and is usually as large or larger. The real moments on uranium, and their order, may be quite different, or they may vanish.", "r²SCAN puts the filled 5f levels of uranium too high and the empty ones too low, so the real gap may be much wider than r²SCAN's."], "caution": "Some of these results are doubtful; see the notes after them.", "values": {"magnetic_order": "antiferromagnetic", "kind_of_order_is_decided_in_this_method": true, "net_moment_μB_per_formula_unit": 0.0, "site_moments_μB": {"U": [0.91, -0.91]}, "with_spin_orbit": {"sizes_of_spin_moments_μB": {"U": 0.82}}, "without_it_on_the_same_k_points": {"sizes_of_spin_moments_μB": {"U": 0.91}}, "list_of_orders": [{"order": "the ground state's order (spins opposed in all of the U–U pairs at 3.37 Å, half at 5.98 Å and half at 6.87 Å)", "energy_meV_per_magnetic_atom": -18.1}, {"order": "spins opposed in 2/3 of the U–U pairs at 3.37 Å, half at 5.98 Å and none at 6.87 Å", "energy_meV_per_magnetic_atom": -9.3}, {"order": "spins opposed in 2/3 of the U–U pairs at 3.37 Å, 3/4 at 5.98 Å and none at 6.87 Å", "energy_meV_per_magnetic_atom": -9.3}, {"order": "spins opposed in 2/3 of the U–U pairs at 3.37 Å, half at 5.98 Å and all at 6.87 Å", "energy_meV_per_magnetic_atom": -9.2}, {"order": "parallel spins", "energy_meV_per_magnetic_atom": 0}]}, "structure": {"cell": {"a": 5.838, "b": 10.119, "c": 5.974, "beta": 108.85}, "sites": [["Na", "2a", 0, 0, 0], ["Na", "4g", 0, 0.3396, 0], ["U", "4h", 0, 0.1668, 0.5], ["Ta", "2d", 0, 0.5, 0.5], ["N", "4i", 0.2436, 0, 0.6877], ["N", "8j", 0.2213, 0.341, 0.6883]], "relaxed_in": "r²SCAN", "starting_structure": "a calculated one from the Alexandria database"}, "ground_state": {"method": "r²SCAN", "program": "dft", "energy_above_hull_meV_per_atom": 10}, "notes_on_the_results": {"notes": ["By their coarse meshes of k-points, the list's energies can be several meV off.", "Spins are opposed in all of the U–U pairs at 3.37 Å. The spins form alternating (010) layers, 1.7 to 3.4 Å apart.", "This is the lowest state found from 13 collinear starts. The list's distances and energies, per U, are from rougher runs with fewer k-points, on the structure relaxed from parallel spins. With the two compared states relaxed and with the full k-points, this state lies 18.2 meV per U below parallel spins. The list leaves out further states, from −8.8 up."]}}